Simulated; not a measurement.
{"formula": "Nb2CoPd", "space_group": "P4/mmm", "property": "orbital make-up of the electronic states", "method": {"name": "r²SCAN, with Löwdin's projections of the states", "program": "our DFT code", "known_error": "In our tests on 61 crystals, our DFT code and VASP agreed within 0.05 eV on a centre and 1 point on a share nine times in ten, but another choice of orbitals often changes a share by 10 to 60% of itself, and typically moves a centre by 0.1 eV, or by 0.3 for an early metal's d and 0.7 for a metal's p."}, "notes": ["Our DFT code projects the states on free atoms' orbitals, made orthogonal by Löwdin's method, and our own script averages over energy, so counts and shares are approximate.", "A shell's centre is the mean energy of the middle 80% of its filled states, over all its element's atoms, and its marks are the means around their 10% and 90% points. Its count includes its share of the bonds, so a formally empty shell has one too.", "Energies are from the Fermi level, and states are counted down to −12 eV, or −17 for Nb 4d. A shell may have gaps between its marks, so its centre is a mean and needn't be a level. Weight in a distant band can pull a mark far out, and the centre too.", "Densities of states are of both spins, and are converged to about 5%, except beside narrow peaks and in dips. Those at the Fermi level are averaged over about 0.1 eV, so beside a steep edge they take in its tail.", "The rest of the states lies in shells that aren't named, such as most elements' outer s, or in no orbital, as between the atoms. Most metals' empty p shells aren't projected on, so their neighbours' counts and shares take in part of that weight.", "The remaining notes are on the crystal's structure and ground state.", "r²SCAN puts the magnetic metals Cr, Fe and Co too low in energy beside many of their compounds, so one that has been made can seem unstable, most of all where that element is among its competing phases.", "r²SCAN can give a metal moments that are too large, or that the real one lacks, and can choose the wrong order."], "values": {"filled_shells": {"Nb 4d": {"electrons_per_atom": 4.3, "centre_eV": -2.33, "lower_mark_eV": -4.8, "upper_mark_eV": -0.4}, "Co 3d": {"electrons_per_atom": 7.7, "centre_eV": -2.55, "lower_mark_eV": -4.0, "upper_mark_eV": -1.1}, "Pd 4d": {"electrons_per_atom": 9.2, "centre_eV": -3.58, "lower_mark_eV": -5.0, "upper_mark_eV": -1.7}}, "states_at_the_fermi_level_per_eV_per_atom": 0.67, "mean_states_per_eV_per_atom_in_ranges_from_the_fermi_level": {"−1.5 to 0 eV": 0.98, "−0.3 to 0 eV": 0.72, "0 to 0.3 eV": 0.69, "0 to 1.5 eV": 0.75}, "shares_at_the_fermi_level_percent": {"Nb 4d": 68, "Co 3d": 13, "Pd 4d": 6, "the rest": 12}, "states_at_the_fermi_level_per_eV_per_atom_of_its_element": {"Nb 4d": 0.91, "Co 3d": 0.36, "Pd 4d": 0.16}}, "structure": {"cell": {"a": 2.815, "c": 7.69}, "sites": [["Nb", "2g", 0, 0, 0.2301], ["Co", "1c", 0.5, 0.5, 0], ["Pd", "1d", 0.5, 0.5, 0.5]], "relaxed_in": "r²SCAN", "starting_structure": "a calculated one from the Alexandria database"}, "ground_state": {"method": "r²SCAN", "program": "our DFT code", "energy_above_hull_meV_per_atom": 35, "magnetic_order": "antiferromagnetic"}, "notes_on_the_results": {"notes": ["Within 1.5 eV of the Fermi level the density of states, per eV and atom and averaged over about 0.1 eV, is highest (1.34) at −1.30 eV. Within 1.5 eV of the Fermi level it is lowest (0.60) at +0.55 eV."]}, "run_times": {"this_property": ["Our DFT code, r²SCAN single point with density of states (8 atoms, 405 k-points, 2,601-point k-mesh for the density of states, spin-polarised): 16 s on 16 vCPUs (AMD EPYC)."]}}